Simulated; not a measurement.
{"formula": "LiUPuS4", "space_group": "Imma", "property": "electric field gradients and quadrupole couplings", "method": {"name": "r²SCAN+rVV10", "program": "dft", "known_error": "In our tests on 74 crystals, none a known magnet or with a U, 83 quadrupole couplings lay typically 10% from the measured ones, but small ones can be far off, and in four salts with nearly degenerate d orbitals Fe's Mössbauer splittings were mostly 1.6 to 3 times too large."}, "notes": ["The gradients are for atoms at rest. Vzz is the tensor's principal value of largest size. A coupling is the size of eQVzz/h, for the isotope's tabulated quadrupole moment Q (Stone, IAEA, INDC(NDS)-0833, 2021). A site's number counts its element's sites in the structure's order.", "Spin–orbit coupling is left out, which can move the gradients at and beside U and Pu. In our tests it moved some heavy elements' by next to nothing, and Bi's in Bi₂Se₃ by over half.", "The remaining notes are on the crystal's structure and ground state.", "A partly filled 5f shell has several states in r²SCAN, and a calculation can end in one that is up to 0.1 eV per atom above the lowest, with another gap and another ranking of the magnetic orders.", "The ground state's moments on uranium and plutonium are the spins alone, without the orbital moments that spin–orbit coupling brings. The real moments on uranium and plutonium, and their order, may be quite different, or they may vanish.", "r²SCAN puts the filled 5f levels of uranium and plutonium too high and the empty ones too low, which can close a gap, and then makes its magnetic order unreliable.", "r²SCAN+rVV10 can give a metal moments that are too large, or that the real one lacks, and can choose the wrong order."], "caution": "The crystal's structure or ground state is in some doubt; see the notes after the results.", "values": {"sites": {"Li": {"Vzz_1e21_V_per_m2": 0.02}, "U": {"Vzz_1e21_V_per_m2": null}, "Pu": {"Vzz_1e21_V_per_m2": null}, "S1": {"Vzz_1e21_V_per_m2": null}, "S2": {"Vzz_1e21_V_per_m2": null}}}, "structure": {"cell": {"a": 8.028, "b": 7.988, "c": 11.345}, "sites": [["Li", "4e", 0, 0.25, 0.6186], ["U", "4c", 0.25, 0.25, 0.25], ["Pu", "4a", 0, 0, 0], ["S", "8h", 0, 0.0191, 0.2458], ["S", "8i", 0.2397, 0.25, 0.0124]], "relaxed_in": "r²SCAN+rVV10", "starting_structure": "a calculated one from the Alexandria database"}, "ground_state": {"method": "r²SCAN+rVV10", "program": "dft", "energy_above_hull_meV_per_atom": 90, "magnetic_order": "ferrimagnetic", "kind_of_order_is_decided_in_this_method": false}, "notes_on_the_results": {"notes": ["In 10²¹ V/m², Vzz comes out as −6.89 (asymmetry 0.14) at U and −13.2 (asymmetry 0.74) at Pu. That isn't given as a value, since the f shell may be partly filled, and this calculation can't be relied on for which of its orbitals are filled.", "In 10²¹ V/m², Vzz comes out as +0.92 (asymmetry 0.48) at S1 and +1.01 (asymmetry 0.36) at S2. That isn't given as a value, since it changes much with the k-points.", "At Li the asymmetry comes out as 0.73, with Vzz along b, and 7Li's coupling and highest NQR line as 0.019 and 0.01 MHz. Only Vzz is given as a value, and it shows only that the gradient is near zero, since in a metal so small a one may be mostly the k-mesh's noise.", "The gradients are those of the magnetic state, whose order, uneven filling of the orbitals or slight distortion can give a site a gradient or an asymmetry that the structure's symmetry forbids. Where it makes a site's atoms differ, the largest is given. Vzz runs from +0.018 to +0.020 at Li, from −13.2 to −12.0 at Pu, from +0.86 to +0.92 at S1 and from +0.93 to +1.01 at S2. An NQR line leaves out the hyperfine field of that order, which would split it.", "The remaining notes are on the crystal's structure and ground state.", "The magnetic order is undecided, since the lowest states are too close to rank with confidence.", "In its magnetic order, a distortion shifts atoms by up to 0.01 Å, which is averaged out in the structure that is given.", "The ground state's bands, in r²SCAN+rVV10, touch or overlap only slightly, and that functional can close a real gap.", "Spin–orbit coupling takes the ground state's density of states at the Fermi level from 0.11 to 0.30 per eV per atom."]}, "run_times": {"this_property": ["r²SCAN+rVV10 single point with electric field gradients, with its SCF unconverged, 2 runs (28 atoms, 150 k-points, spin-polarised): 13 to 25 min each on 16 vCPUs (AMD EPYC).", "r²SCAN+rVV10 single point with electric field gradients (28 atoms, 150 k-points, spin-polarised): 44 min on 32 vCPUs (Intel Xeon).", "r²SCAN+rVV10 single point with electric field gradients (28 atoms, 72 k-points, spin-polarised): 21 min on 16 vCPUs (AMD EPYC).", "Together these used 39 vCPU-hours."]}}